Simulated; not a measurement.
{"material": "amorphous Ta₀.₇Ho₀.₃O₂.₂ on Ge", "family": "amorphous insulators on silicon, germanium and other cubic channels", "design": {"channel": "Ge", "host": "Ta", "guest": "Ho", "share": 0.3, "nitrogen": 0}, "what": "one cell of amorphous Ta₀.₇Ho₀.₃O₂.₂", "formula": "Ho9Ta21O66", "method": "Quenched from the melt with the learned potential PET-MAD, which also gave the vibrations, and relaxed with its cell in r²SCAN (our DFT code). The gap with vibrations is from one snapshot, so its difference from the gap at rest is noisy. A gap is at Γ. It passes over one filled level for every 20 anions, and up to as many empty ones that are spread over fewer than ten atoms. The optical permittivity is from r²SCAN in VASP.", "check_against_measurements": {"summary": "This method failed its check, against internal photoemission from one group on 12 channels and photoemission from seven groups on silicon. Between channels, a change in the insulator's conduction edge over the channel's valence edge was 0.68 eV off (root mean square), where 0.5 was allowed and predicting no change gives 0.70. A change of insulator was 0.69 eV off for electrons, against 0.64, and 0.87 for holes, against 0.92. Without silica, both were about twice as far off as predicting no change. Against internal photoemission, the conduction edges of insulators other than silica lay 0.5 eV too low on silicon, on average, and 0.5 eV too high on germanium. Barriers for holes were 0.7 eV too high on average, and Al₂O₃'s and HfO₂'s on silicon 0.9 to 2.3 eV too high. Nine of the alloy channels weren't compared, SiGe among them. The channel's gap, which the barrier for electrons subtracts, is unchecked, as are the density, the permittivity and the bonds.", "properties": {}}, "known_limit": "Where our DFT code holds a lanthanide's 4f shell in the core, it uses pslibrary's PAW files with an added f projector. That projector was set by agreement with VASP, so a repeat in VASP isn't wholly independent.", "caveats": ["The learned potential treated Ho as Y. DFT has Ho with its 4f shell in the core, so the edges leave out any 4f levels.", "By our own rule, a cell is partly crystallised if its cations' strongest Bragg peak is over half a perfect crystal's. Glassy ones have 0.15 to 0.4 of it, and some lie between.", "The hybrid's gaps of these glasses can miss those of real films by about 2 eV either way. Silica's is 9.9 eV against a measured 8.9 (Afanas'ev and Stesmans, 2000)."], "quench_ps": 13.8, "partly_crystallised": false, "density_g_cm3": 7.577, "optical_permittivity_zz": 3.961, "gap_ev": {"r2scan": 4.227, "hse06": 5.301, "dielectric_dependent_pbe0": 6.093, "dielectric_dependent_pbe0_with_vibrations": 5.745}, "cations": {"Ho": {"anions_around": 7.0, "median_bond_angstrom": 2.298}, "Ta": {"anions_around": 5.619, "median_bond_angstrom": 1.965}}, "largest_force_left_ev_angstrom": 0.045, "structure_from_learned_potential": {"lattice_angstrom": [[11.245, 0.0, 0.0], [0.0, 11.245, 0.0], [0.0, 0.0, 11.245]], "sites_fractional": [["Ta", 0.9932, 0.6922, 0.6448], ["Ho", 0.2651, 0.9254, 0.7191], ["O", 0.2892, 0.9115, 0.4098], ["Ho", 0.0095, 0.0744, 0.8651], ["O", 0.4891, 0.6729, 0.1364], ["O", 0.1362, 0.1268, 0.3857], ["O", 0.3348, 0.2954, 0.5011], ["Ta", 0.7212, 0.5367, 0.6677], ["O", 0.5524, 0.2591, 0.6054], ["O", 0.1957, 0.9748, 0.1935], ["O", 0.173, 0.6593, 0.3853], ["O", 0.366, 0.3374, 0.7528], ["Ta", 0.5935, 0.879, 0.8274], ["O", 0.3808, 0.7804, 0.6106], ["O", 0.702, 0.1055, 0.463], ["O", 0.0962, 0.13, 0.0551], ["O", 0.5193, 0.1952, 0.8415], ["O", 0.2377, 0.8492, 0.9299], ["O", 0.4427, 0.9544, 0.1205], ["O", 0.6044, 0.8319, 0.6585], ["Ho", 0.0641, 0.3348, 0.034], ["O", 0.6523, 0.6549, 0.5118], ["Ta", 0.2877, 0.0657, 0.4525], ["O", 0.1588, 0.7476, 0.6249], ["Ta", 0.5303, 0.7712, 0.5145], ["O", 0.5754, 0.7478, 0.9225], ["Ta", 0.9725, 0.3893, 0.77], ["O", 0.7199, 0.7044, 0.2134], ["O", 0.0479, 0.4647, 0.8898], ["O", 0.3818, 0.1441, 0.3334], ["Ho", 0.3897, 0.8201, 0.2509], ["Ta", 0.2755, 0.6724, 0.5189], ["Ta", 0.7137, 0.3436, 0.1597], ["Ta", 0.0242, 0.1522, 0.5553], ["O", 0.5333, 0.8738, 0.3921], ["O", 0.3103, 0.5268, 0.5853], ["O", 0.7793, 0.4668, 0.5349], ["Ta", 0.9306, 0.3556, 0.3052], ["O", 0.956, 0.851, 0.7108], ["O", 0.4747, 0.433, 0.9766], ["O", 0.1643, 0.0552, 0.5888], ["Ta", 0.1558, 0.7162, 0.9803], ["Ta", 0.8873, 0.7918, 0.8801], ["Ta", 0.426, 0.3987, 0.6093], ["O", 0.4221, 0.1677, 0.0412], ["O", 0.0108, 0.5273, 0.6622], ["O", 0.9307, 0.0181, 0.233], ["Ta", 0.5661, 0.07, 0.0867], ["O", 0.8195, 0.6672, 0.7195], ["O", 0.2471, 0.7025, 0.1565], ["O", 0.5157, 0.4182, 0.4532], ["O", 0.0366, 0.7007, 0.8568], ["O", 0.197, 0.0583, 0.8395], ["Ta", 0.5176, 0.1215, 0.6967], ["Ta", 0.4027, 0.302, 0.9213], ["O", 0.8036, 0.2292, 0.2843], ["O", 0.0575, 0.2854, 0.6618], ["O", 0.0274, 0.7052, 0.1118], ["O", 0.2545, 0.3276, 0.9849], ["O", 0.5564, 0.4987, 0.6819], ["O", 0.4466, 0.9657, 0.7993], ["Ho", 0.6922, 0.302, 0.4513], ["O", 0.3471, 0.4094, 0.2486], ["Ta", 0.0776, 0.087, 0.2216], ["Ta", 0.4245, 0.3129, 0.3481], ["O", 0.7645, 0.8884, 0.8124], ["O", 0.776, 0.8787, 0.413], ["O", 0.256, 0.6007, 0.9374], ["O", 0.5781, 0.2913, 0.2751], ["O", 0.6271, 0.9915, 0.9595], ["O", 0.957, 0.9115, 0.9633], ["O", 0.8774, 0.369, 0.1223], ["O", 0.0558, 0.2697, 0.2322], ["O", 0.9312, 0.0914, 0.6822], ["O", 0.7916, 0.6993, 0.9804], ["Ta", 0.6485, 0.6582, 0.0767], ["Ho", 0.3503, 0.5307, 0.093], ["Ho", 0.8067, 0.9501, 0.6099], ["O", 0.934, 0.7058, 0.4962], ["O", 0.391, 0.055, 0.5933], ["O", 0.8017, 0.427, 0.7674], ["O", 0.1486, 0.4885, 0.1483], ["O", 0.4108, 0.6797, 0.4129], ["O", 0.6648, 0.0278, 0.2161], ["O", 0.658, 0.0465, 0.7016], ["Ta", 0.1019, 0.6182, 0.2314], ["Ho", 0.2754, 0.0285, 0.018], ["O", 0.9219, 0.0512, 0.4642], ["Ho", 0.7942, 0.6318, 0.379], ["O", 0.9489, 0.2903, 0.4564], ["Ta", 0.7843, 0.0253, 0.3419], ["O", 0.6646, 0.4922, 0.0897], ["O", 0.7629, 0.44, 0.3121], ["O", 0.9745, 0.5276, 0.3128], ["O", 0.9576, 0.2568, 0.8828], ["O", 0.6582, 0.2219, 0.0627]]}, "structure_after_r2scan": {"lattice_angstrom": [[11.137, -0.384, 0.004], [-0.384, 11.207, 0.087], [0.004, 0.087, 11.146]], "sites_fractional": [["Ta", 0.0066, 0.6991, 0.6453], ["Ho", 0.2678, 0.9303, 0.7239], ["O", 0.2809, 0.8957, 0.4139], ["Ho", 0.0171, 0.073, 0.8664], ["O", 0.4896, 0.6641, 0.139], ["O", 0.1212, 0.1157, 0.3894], ["O", 0.3236, 0.303, 0.4974], ["Ta", 0.7244, 0.5413, 0.6664], ["O", 0.5468, 0.2673, 0.6075], ["O", 0.1682, 0.9698, 0.2024], ["O", 0.2042, 0.6653, 0.3686], ["O", 0.355, 0.3382, 0.7497], ["Ta", 0.6031, 0.8817, 0.8301], ["O", 0.4097, 0.7938, 0.598], ["O", 0.6616, 0.114, 0.4621], ["O", 0.0847, 0.1274, 0.0562], ["O", 0.502, 0.1853, 0.832], ["O", 0.2445, 0.8481, 0.9185], ["O", 0.4263, 0.948, 0.1217], ["O", 0.6276, 0.8327, 0.6635], ["Ho", 0.0587, 0.3292, 0.0348], ["O", 0.6663, 0.6568, 0.5152], ["Ta", 0.2764, 0.0521, 0.4503], ["O", 0.1767, 0.7527, 0.6235], ["Ta", 0.5633, 0.7902, 0.5014], ["O", 0.5816, 0.7495, 0.9289], ["Ta", 0.9721, 0.3903, 0.7696], ["O", 0.7234, 0.7058, 0.2245], ["O", 0.0474, 0.4655, 0.8927], ["O", 0.3669, 0.1443, 0.332], ["Ho", 0.3935, 0.8022, 0.2532], ["Ta", 0.2982, 0.6858, 0.5151], ["Ta", 0.71, 0.344, 0.1586], ["Ta", 0.0251, 0.1572, 0.5573], ["O", 0.5262, 0.8906, 0.3761], ["O", 0.3209, 0.5382, 0.5864], ["O", 0.7806, 0.4692, 0.5334], ["Ta", 0.9302, 0.3538, 0.3071], ["O", 0.9738, 0.8578, 0.7143], ["O", 0.477, 0.4237, 0.9679], ["O", 0.1601, 0.0536, 0.5917], ["Ta", 0.1648, 0.7063, 0.969], ["Ta", 0.898, 0.7882, 0.8828], ["Ta", 0.4215, 0.4034, 0.6077], ["O", 0.408, 0.1606, 0.0406], ["O", 0.0117, 0.533, 0.6585], ["O", 0.9028, 0.0126, 0.246], ["Ta", 0.5539, 0.0694, 0.0865], ["O", 0.8264, 0.6751, 0.7234], ["O", 0.2544, 0.6992, 0.1345], ["O", 0.5154, 0.4224, 0.4482], ["O", 0.0383, 0.6944, 0.8478], ["O", 0.2069, 0.0641, 0.8451], ["Ta", 0.526, 0.1162, 0.688], ["Ta", 0.3928, 0.293, 0.9157], ["O", 0.7934, 0.2285, 0.2929], ["O", 0.0621, 0.2906, 0.6607], ["O", 0.0328, 0.6913, 0.1018], ["O", 0.251, 0.3329, 0.9868], ["O", 0.5591, 0.4996, 0.6859], ["O", 0.4568, 0.9547, 0.7855], ["Ho", 0.6789, 0.31, 0.451], ["O", 0.3456, 0.4106, 0.2401], ["Ta", 0.0555, 0.0809, 0.225], ["Ta", 0.4153, 0.3159, 0.3446], ["O", 0.7811, 0.8975, 0.8303], ["O", 0.7365, 0.8816, 0.4473], ["O", 0.2638, 0.5984, 0.9187], ["O", 0.5708, 0.2924, 0.2731], ["O", 0.6222, 0.9958, 0.9626], ["O", 0.9862, 0.9019, 0.9667], ["O", 0.877, 0.3675, 0.1216], ["O", 0.0472, 0.2636, 0.2335], ["O", 0.9373, 0.0909, 0.688], ["O", 0.7969, 0.695, 0.9857], ["Ta", 0.6517, 0.6587, 0.0849], ["Ho", 0.3487, 0.52, 0.0751], ["Ho", 0.8146, 0.9397, 0.6279], ["O", 0.9425, 0.7185, 0.4961], ["O", 0.3881, 0.0549, 0.5866], ["O", 0.8037, 0.4288, 0.7658], ["O", 0.1491, 0.4833, 0.1456], ["O", 0.4401, 0.6808, 0.4132], ["O", 0.6534, 0.0325, 0.2161], ["O", 0.6719, 0.0543, 0.7074], ["Ta", 0.1108, 0.615, 0.2258], ["Ho", 0.2591, 0.0163, 0.0305], ["O", 0.8936, 0.063, 0.4743], ["Ho", 0.804, 0.6228, 0.3834], ["O", 0.9536, 0.2934, 0.4593], ["Ta", 0.7538, 0.0315, 0.3591], ["O", 0.6628, 0.4925, 0.0946], ["O", 0.7676, 0.4393, 0.3107], ["O", 0.9826, 0.528, 0.3182], ["O", 0.9561, 0.2519, 0.8789], ["O", 0.6485, 0.2257, 0.0574]]}, "run_times": ["r²SCAN and HSE06 on the channel's crystal in our DFT code (8 atoms): 44 s on 16 vCPUs (Intel Xeon).", "melt, quench and vibrations of the glass with PET-MAD, 6 runs (96 atoms): 1,197 to 1,975 s each on 4 vCPUs (AMD EPYC).", "r²SCAN relaxation of the glass in our DFT code, 6 runs (96 atoms): 202 to 640 s each on 16 vCPUs (AMD EPYC, Intel Xeon).", "levels of the glass in our DFT code, once with HSE06 and twice with dielectric-dependent PBE0, 6 runs (96 atoms): 179 to 404 s each on 16 vCPUs (AMD EPYC, Intel Xeon).", "melt and quench of the insulator on the channel with PET-MAD, 10 runs (232 atoms): 652 to 1,073 s each on 16 vCPUs (AMD EPYC, Intel Xeon).", "r²SCAN relaxation of the stack in our DFT code, 10 runs (232 atoms): 427 to 1,250 s each on 16 vCPUs (AMD EPYC, Intel Xeon)."]}